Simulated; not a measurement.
{"formula": "Pd8ZnSb2", "space_group": "Immm", "property": "plasma frequency and Fermi velocity", "method": {"name": "r²SCAN", "program": "The DFT code and BoltzTraP2 26.3.1", "known_error": "In our tests on 28 metals, its plasma frequencies missed the measured ones by 13% in the median and were mostly too high, most of all in the magnets Fe and FeSn, at 1.7 and 2.6 times the measured."}, "notes": ["BoltzTraP2 interpolated the bands from 11197 irreducible k-points. The sums over the Fermi surface are at 300 K, without spin–orbit coupling. The plasma frequency is Drude's, unscreened. All electrons are taken to have one mean free path λ, which isn't calculated. Correlations that make electrons heavier are left out."], "values": {"plasma_frequency_eV": 4.35, "rms_fermi_velocity_1e5_m_per_s": 6.39, "resistivity_times_mean_free_path_1e-16_ohm_m2": 17.5, "lowest_plasma_frequency_eV": 4.07, "highest_plasma_frequency_eV": 4.86, "resistivity_times_mean_free_path_along_best_axis_1e-16_ohm_m2": 14.1, "resistivity_times_mean_free_path_along_worst_axis_1e-16_ohm_m2": 20.6}, "structure": {"cell": {"a": 4.136, "b": 7.382, "c": 11.726}, "sites": [["Pd", "4g", 0, 0.2982, 0], ["Pd", "4i", 0, 0, 0.1398], ["Pd", "8l", 0, 0.232, 0.3403], ["Zn", "2b", 0, 0.5, 0.5], ["Sb", "4j", 0.5, 0, 0.3136]], "relaxed_in": "r²SCAN", "starting_structure": "a calculated one from the Alexandria database"}, "ground_state": {"method": "r²SCAN", "program": "dft", "energy_above_hull_meV_per_atom": 18, "magnetic_order": "none"}, "notes_on_the_results": {"notes": ["The plasma frequency is 4.86 eV along b, 4.07 along a and 4.07 along c, with a root mean square of 4.35. On their own k-mesh, these sums have 0.29 states per eV and atom at the Fermi level.", "The resistivity times λ is 14.1 × 10⁻¹⁶ Ω m² along b, 19.1 along c and 20.6 along a, with a harmonic mean of 17.5."]}, "run_times": {"this_property": ["r²SCAN single point with band energies, 26 runs (11 atoms, 288 k-points): from 12 s (bands at 77 k-points) to 61 s (bands at 947 k-points) on 16 vCPUs (AMD EPYC), summing to 19 min.", "BoltzTraP2, band interpolation and Boltzmann transport, 4 runs (11 atoms): from 5 s (5 bands, 77 irreducible k-points) to 12 s (6 bands, 1,319 irreducible k-points) on 4 vCPUs (AMD EPYC), summing to 36 s.", "BoltzTraP2, band interpolation and Boltzmann transport, 2 runs (11 atoms, 6 bands): 56 s (3,789 irreducible k-points) and 7.2 min (11,197 irreducible k-points) on 32 vCPUs (AMD EPYC).", "Together these used 9.4 vCPU-hours."]}}